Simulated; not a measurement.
{"formula": "Ba2Ca2Sb2O", "space_group": "I4/mmm", "property": "lattice thermal conductivity", "of": {"temperature_K": 600}, "method": {"name": "the phonons' Boltzmann equation with three-phonon, four-phonon and isotope scattering, and wave-like tunnelling between branches, on forces from r²SCAN+rVV10", "program": "The DFT code, phono3py 4.13 and FourPhonon 1.3, with our own scripts for the force constants", "known_error": "In our test of r²SCAN near 300 K on 7 crystals with such strongly damped phonons, it was typically a factor of 1.4 from the measured value, and mostly too low."}, "notes": ["The crystal is taken as perfectly ordered, and any mixing of its elements on one kind of site, as in a solid solution, would usually lower the conductivity, and greatly if their masses differ widely.", "The conductivity is a mean over directions, for the perfect lattice as it is at 0 K, whether or not that survives to this temperature.", "The force constants were fitted to the forces in 98 randomly displaced supercells, with Born charges found by perturbation theory with r²SCAN.", "The strongest bonds set the cubic forces' share, which says little of a loosely held atom.", "The carriers' medians are weighted by the heat that each mode carries, and that of the free path needn't be the product of the other two. These medians follow whichever modes still carry the heat, so more scattering can raise them.", "The carriers' speed along a direction is only its part that way, and the figures that name no direction are of the mean.", "Branches are counted from the lowest at each wavevector.", "The phonons' mesh has 1,350 wavevectors, and a listed mode's share of the heat is that of all its equivalent wavevectors together. The modes nearest Γ also stand for the longer waves that the mesh misses, so their shares, and those of the lowest frequencies, depend on the mesh. The four-phonon rates are sampled at random, so the lifetime and share of a mode that is scattered mostly that way can be far off.", "Tunnelling between branches is in the conductivity, and is left out of the shares of the heat and of the medians.", "Wavevectors q are in the reciprocal axes of the conventional cell.", "The values leave out spin–orbit coupling.", "The remaining notes are on the crystal's structure and ground state.", "Without spin–orbit coupling, a narrow gap in r²SCAN+rVV10 of a compound of Sb, Te, Hg or Tl can be too wide as well as too narrow.", "With spin–orbit coupling a gap in r²SCAN+rVV10 is usually too narrow, so it needn't be nearer the real one than the gap without."], "caution": "Some of these results are doubtful; see the notes after them.", "structure": {"cell": {"a": 4.881, "c": 17.634}, "sites": [["Ba", "4e", 0, 0, 0.1651], ["Ca", "4c", 0, 0.5, 0], ["Sb", "4e", 0, 0, 0.3732], ["O", "2a", 0, 0, 0]], "relaxed_in": "r²SCAN+rVV10", "starting_structure": "a calculated one, made by putting other elements into a structure from the Materials Project or the Crystallography Open Database and relaxing it with the learned potential PET-OMat"}, "values": {"conductivity_W_per_m_K": 1.6, "conductivity_by_axis_W_per_m_K": {"a": 2.0, "b": 2.0, "c": 0.83}, "isotopically_pure_conductivity_W_per_m_K": 1.6, "conductivity_in_100_nm_grains_W_per_m_K": 1.2, "conductivity_by_axis_within_one_100_nm_grain_W_per_m_K": {"a": 1.6, "b": 1.6, "c": 0.55}, "frequency_below_which_heat_is_carried_in_100_nm_grains_cm-1": {"50%": 53, "90%": 178}, "percent_of_heat_by_the_lowest_three_branches_in_100_nm_grains": 60, "lattice_thermal_diffusivity_mm2_per_s": 1.2, "isochoric_heat_capacity_MJ_per_m3_K": 1.36, "heat_carriers": {"median_free_path_nm": 17, "median_speed_km_per_s": 2.2, "median_lifetime_ps": 6.9, "percent_of_heat_capacity_that_carries_half_the_heat": 1.1}, "heat_carriers_along_the_best_direction": {"median_speed_km_per_s": 2.1, "median_lifetime_ps": 5.7, "percent_of_heat_capacity_that_carries_half_the_heat": 0.83}, "heat_carriers_along_the_worst_direction": {"median_speed_km_per_s": 1.6, "median_lifetime_ps": 10, "percent_of_heat_capacity_that_carries_half_the_heat": 0.13}, "frequency_below_which_heat_is_carried_cm-1": {"50%": 42, "90%": 155}, "percent_of_heat_by_frequency_cm-1": {"0 to 25": 28, "25 to 50": 32, "50 to 75": 15, "75 to 100": 8, "100 to 125": 4, "125 to 150": 3, "150 to 175": 3, "175 to 200": 2, "200 to 225": 2, "over 225": 4}, "percent_of_heat_by_branch": {"1": 28, "2": 24, "3": 18, "4": 3, "5": 4, "6": 4, "7 to 21": 19}, "modes_that_carry_the_most_heat": [{"branch": 1, "at": "q = (1/15, 0, 0)", "equivalent_wavevectors": 4, "frequency_cm-1": 10, "speed_km_per_s": 2.2, "lifetime_ps": 190, "percent_of_heat": 5.8}, {"branch": 3, "at": "q = (1/15, 0, 0)", "equivalent_wavevectors": 4, "frequency_cm-1": 19, "speed_km_per_s": 4.1, "lifetime_ps": 33, "percent_of_heat": 3.5}, {"branch": 2, "at": "q = (1/15, 0, 1/3)", "equivalent_wavevectors": 8, "frequency_cm-1": 20, "speed_km_per_s": 2.8, "lifetime_ps": 24, "percent_of_heat": 2.6}, {"branch": 2, "at": "q = (0, 0, 1/3)", "equivalent_wavevectors": 2, "frequency_cm-1": 13, "speed_km_per_s": 1.9, "lifetime_ps": 130, "percent_of_heat": 2.4}, {"branch": 1, "at": "q = (0, 0, 1/3)", "equivalent_wavevectors": 2, "frequency_cm-1": 13, "speed_km_per_s": 1.9, "lifetime_ps": 130, "percent_of_heat": 2.4}, {"branch": 1, "at": "q = (1/15, 1/15, 0)", "equivalent_wavevectors": 4, "frequency_cm-1": 14, "speed_km_per_s": 2.2, "lifetime_ps": 74, "percent_of_heat": 2.1}, {"branch": 2, "at": "q = (1/15, 0, 0)", "equivalent_wavevectors": 4, "frequency_cm-1": 15, "speed_km_per_s": 3.3, "lifetime_ps": 31, "percent_of_heat": 2.1}, {"branch": 3, "at": "q = (2/15, 1/15, 1/3)", "equivalent_wavevectors": 16, "frequency_cm-1": 49, "speed_km_per_s": 3.8, "lifetime_ps": 7.2, "percent_of_heat": 2.0}], "heat_capacity_weighted_anharmonic_linewidth_percent_of_frequency": 7.4, "cubic_forces_at_classical_thermal_displacements_percent_of_harmonic": 22, "four_phonon_percent_of_heat_carrying_phonons_scattering": 19, "tunnelling_percent_of_conductivity": 9}, "ground_state": {"method": "r²SCAN+rVV10", "program": "dft", "energy_above_hull_meV_per_atom": 0, "magnetic_order": "none"}, "notes_on_the_results": {"notes": ["The conductivity would be 31% higher without four-phonon scattering, and unchanged in the relaxation-time approximation.", "Our own correction for the longest sound waves, which phono3py's mesh samples poorly, gives 11% of the conductivity.", "The grains' walls are taken to scatter every phonon. The conductivity in grains includes 0.15 W/(m K) of tunnelling, which was calculated again with the walls' scattering added to the modes' widths. The values by axis within one grain include tunnelling.", "Tunnelling isn't calculated again for the mean values without four-phonon scattering and with one isotope of each element, but is held at 0.15 W/(m K).", "By the fitted force constants, the lowest optical mode at Γ is 62 cm⁻¹, moving the atoms mostly perpendicular to c, with 58% of its kinetic energy on Ba and 42% on Sb; and the lowest mode of the waves that double the cell, at the zone-boundary point q = (0, 0, 1), is 29 cm⁻¹, moving the atoms mostly perpendicular to c, with 45% of its kinetic energy on Sb, 38% on Ba and 14% on Ca. Under 40 cm⁻¹ the fit can be off by tens of cm⁻¹, and can hide a weak instability. A mode can be low because its atoms are heavy, so these shares needn't show which atom is held most loosely.", "At 600 K its phonons are strongly damped. Heat then also shifts their frequencies, which is left out, and can change the value by a third or more.", "A separate calculation of its harmonic spectrum, by frozen waves, found no imaginary mode at its own wavevectors."]}, "run_times": {"this_property": ["Drawing of randomly displaced supercells: 1 s on 4 vCPUs (AMD EPYC).", "r²SCAN+rVV10 single point, 86 runs: from 7 s (28 atoms, 2×2×2 k-mesh) to 24 s (35 atoms, 3×3×3 k-mesh) on 16 vCPUs, summing to 15 min.", "r²SCAN+rVV10 single point, 16 runs (21 atoms, 12 k-points): 17 to 23 s each on 4 vCPUs (AMD EPYC), summing to 5.3 min.", "r²SCAN DFPT permittivity and Born charges with their ground state (7 atoms, 243 k-points, further k-points of its own for the field's response): 36 s on 16 vCPUs (AMD EPYC).", "phono3py and FourPhonon, phonon Boltzmann transport with three-phonon scattering and randomly sampled four-phonon processes, after a fit of force constants to given forces (7 atoms, 1,350 three-phonon q-points): 4.0 min on 16 vCPUs (AMD EPYC).", "Together these used 5.7 vCPU-hours."]}}